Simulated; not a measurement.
{"formula": "Ca2NiIr", "space_group": "R3m", "property": "relaxed structure and formation energy", "method": {"name": "r²SCAN+rVV10", "program": "dft", "known_error": "On layered crystals in our tests, it missed measured formation enthalpies by 0.08 eV per atom and volumes by 1.9% on average. Its competing phases and elements may have used any of our builds. Put on one zero, their energies agreed within 0.13 meV per atom in nine of ten, but about one magnetic run in fifty ended in another state."}, "notes": ["A learned potential took the relaxation's first steps, and DFT finished it. No distortion of lower symmetry was looked for, except any that an order of spins or orbitals brings, so the crystal may be unstable against one.", "The values with spin–orbit coupling rest on a further run, with no atom moved and the spins started along c. All the others leave it out.", "The hull is built from a list of measured and predicted phases of these elements, in the same method. Most of those were relaxed by a learned potential and then loosely by DFT, which in a few left the potential's cell as it was.", "In our tests the cohesive energies of 22 transition metals missed by 0.4 eV per atom on average, and a compound carries its elements' errors in proportion.", "The states at the Fermi level are averaged over about 0.1 eV.", "A label such as Ca1 counts that element's sites, in the structure's order.", "The formation energy is relative to fcc Ca, ferromagnetic fcc Ni and fcc Ir.", "Our list of phases has no other structure of this formula, so none was compared."], "caution": "Some of these results are doubtful; see the notes after them.", "structure": {"cell": {"a": 4.081, "c": 22.028}, "sites": [["Ca", "3a", 0, 0, 0], ["Ca", "3a", 0, 0, 0.1667], ["Ni", "3a", 0, 0, 0.4165], ["Ir", "3a", 0, 0, 0.7502]], "relaxed_in": "r²SCAN+rVV10", "before_relaxation": {"source": "a calculated one from the Alexandria database", "space_group": "R3m", "cell": {"a": 4.151, "c": 21.95}, "sites": [["Ca", "3a", 0, 0, 0], ["Ca", "3a", 0, 0, 0.165], ["Ni", "3a", 0, 0, 0.4157], ["Ir", "3a", 0, 0, 0.7494]]}}, "values": {"formation_energy_eV_per_atom": -0.216, "energy_above_hull_meV_per_atom": 96, "cohesive_energy_eV_per_atom": 4.45, "band_gap_eV": 0.0, "states_at_fermi_level_per_eV_per_atom": 0.9, "unenhanced_sommerfeld_coefficient_mJ_per_K2_per_mol_of_atoms": 2.12, "density_g_per_cm3": 5.19, "volume_Å3_per_atom": 26.47, "magnetic_order": "antiferromagnetic", "kind_of_order_is_decided_in_this_method": false, "net_moment_μB_per_formula_unit": 0.0, "formation_energy_with_spin_orbit_eV_per_atom": -0.208, "band_gap_with_spin_orbit_eV": 0.0, "states_at_fermi_level_with_spin_orbit_per_eV_per_atom": 0.94, "dimensions_of_bonding": 2, "is_polar": true, "nearest_neighbours_Å": {"Ni–Ir": 2.36, "Ca–Ir": 2.98, "Ca–Ni": 2.98}, "neighbours": {"Ca1": "3 Ni at 2.98 Å and 3 Ir at 2.99 Å", "Ca2": "3 Ir at 2.98 Å and 3 Ni at 2.99 Å", "Ni": "3 Ir at 2.36 Å and 6 Ca (3 at 2.98 and 3 at 2.99 Å)", "Ir": "3 Ni at 2.36 Å and 6 Ca (3 at 2.98 and 3 at 2.99 Å)"}, "shortest_distances_of_other_pairs_Å": {"Ca–Ca": 3.67}, "lowest_mixture_of_other_formulas": [{"formula": "Ca3Ir", "space_group": "Pnma", "share_of_atoms": 0.4, "formation_energy_eV_per_atom": -0.29, "structure_is_from": "Alexandria"}, {"formula": "Ca2Ni3Ir", "space_group": "R-3m", "share_of_atoms": 0.3, "formation_energy_eV_per_atom": -0.26, "structure_is_from": "Alexandria"}, {"formula": "CaNiIr", "space_group": "P4_122", "share_of_atoms": 0.3, "formation_energy_eV_per_atom": -0.392, "structure_is_from": "our own calculations"}], "energy_above_that_mixture_meV_per_atom": 96}, "notes_on_the_results": {"notes": ["The strongest bonds, judged by their lengths, form layers, and the shortest contact between those is Ca–Ca at 4.36 Å.", "The magnetic order is undecided, since the lowest states are too close to rank with confidence. DFT often gives a metal weak moments that the real one lacks, so this one's may not be real."]}, "run_times": {"relaxation_and_ground_state": ["The learned potential PET-OMat, first guess at the structure, which DFT may not use (4 atoms): 9 s on 4 vCPUs (AMD EPYC).", "r²SCAN+rVV10 single point, 6 runs: from 10 s (4 atoms, 392 k-points, light settings) to 21 s (4 atoms, 400 k-points, spin-polarised, light settings) on 4 vCPUs (Intel Xeon), summing to 1.7 min.", "r²SCAN+rVV10 single point, 4 runs (spin-polarised, light settings): from 9 s (16 atoms, 100 k-points) to 17 s (8 atoms, 196 k-points) on 16 vCPUs, summing to 54 s.", "r²SCAN+rVV10 relaxation, 3 runs (spin-polarised): from 12 s (4 atoms, 392 k-points, 6 steps) to 35 s (8 atoms, 1,024 k-points, 5 steps) on 16 vCPUs (AMD EPYC), summing to 80 s.", "r²SCAN+rVV10 single point with band energies (8 atoms, 1,024 k-points, bands at 111 k-points, spin-polarised): 30 s on 16 vCPUs (AMD EPYC).", "r²SCAN+rVV10 single point with density of states (8 atoms, 98 k-points, 784-point k-mesh for the density of states, spin-polarised): 24 s on 16 vCPUs (Intel Xeon).", "r²SCAN+rVV10+SOC single point with density of states (8 atoms, 98 k-points, 784-point k-mesh for the density of states): 33 s on 16 vCPUs (AMD EPYC).", "Together these used 66 vCPU-minutes."]}}